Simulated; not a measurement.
{"formula": "Ir2Si3", "space_group": "P6_3/mmc", "property": "orbital make-up of the electronic states", "method": {"name": "r²SCAN, with Löwdin's projections of the states", "program": "our DFT code", "known_error": "In our tests on 61 crystals, our DFT code and VASP agreed within 0.05 eV on a centre and 1 point on a share nine times in ten, but another choice of orbitals often changes a share by 10 to 60% of itself, and typically moves a centre by 0.1 eV, or by 0.3 for an early metal's d and 0.7 for a metal's p."}, "notes": ["Our DFT code projects the states on free atoms' orbitals, made orthogonal by Löwdin's method, and our own script averages over energy, so counts and shares are approximate.", "A shell's centre is the mean energy of the middle 80% of its filled states, over all its element's atoms, and its marks are the means around their 10% and 90% points. Its count includes its share of the bonds, so a formally empty shell has one too.", "Energies are from the Fermi level, and states are counted down to −12 eV, or −17 for Si 3p. A shell may have gaps between its marks, so its centre is a mean and needn't be a level. Weight in a distant band can pull a mark far out, and the centre too.", "Densities of states are of both spins, and are converged to about 5%, except beside narrow peaks and in dips. Those at the Fermi level are averaged over about 0.1 eV, so beside a steep edge they take in its tail.", "The rest of the states lies in shells that aren't named, such as most elements' outer s, or in no orbital, as between the atoms. Most metals' empty p shells aren't projected on, so their neighbours' counts and shares take in part of that weight.", "These states are calculated without spin–orbit coupling, which would split Ir 5d."], "values": {"filled_shells": {"Ir 5d": {"electrons_per_atom": 8.1, "centre_eV": -3.69, "lower_mark_eV": -6.6, "upper_mark_eV": -1.5}, "Si 3p": {"electrons_per_atom": 2.6, "centre_eV": -4.63, "lower_mark_eV": -8.9, "upper_mark_eV": -1.0}}, "states_at_the_fermi_level_per_eV_per_atom": 0.29, "mean_states_per_eV_per_atom_in_ranges_from_the_fermi_level": {"−1.5 to 0 eV": 0.39, "−0.3 to 0 eV": 0.33, "0 to 0.3 eV": 0.26, "0 to 1.5 eV": 0.25}, "shares_at_the_fermi_level_percent": {"Si 3p": 48, "Ir 5d": 36, "the rest": 15}, "states_at_the_fermi_level_per_eV_per_atom_of_its_element": {"Ir 5d": 0.27, "Si 3p": 0.24}}, "structure": {"cell": {"a": 3.779, "c": 12.289}, "sites": [["Ir", "4f", "1/3", "2/3", 0.1385], ["Si", "2b", 0, 0, 0.25], ["Si", "4f", "1/3", "2/3", 0.5591]], "relaxed_in": "r²SCAN", "starting_structure": "a calculated one from the Alexandria database"}, "ground_state": {"method": "r²SCAN", "program": "our DFT code", "energy_above_hull_meV_per_atom": 111, "magnetic_order": "none"}, "notes_on_the_results": {"notes": ["Within 1.5 eV of the Fermi level the density of states, per eV and atom and averaged over about 0.1 eV, is highest (0.48) at −0.50 eV. Within 1.5 eV of the Fermi level it is lowest (0.22) at +0.95 eV."]}, "run_times": {"this_property": ["Our DFT code, r²SCAN single point with density of states (10 atoms, 363 k-points, 2,400-point k-mesh for the density of states): 11 s on 16 vCPUs (AMD EPYC)."]}}